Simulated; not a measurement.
{"formula": "Li3AmBr6", "space_group": "C2", "property": "effective masses", "method": {"name": "r²SCAN+rVV10 without spin–orbit coupling or phonons, as the bare bands' conductivity masses, averaged over each edge's carriers at 300 K", "program": "The DFT code and BoltzTraP2 26.3.1"}, "notes": ["A carrier's mass is the harmonic mean over directions.", "The distance to the next band is the least at one k-point, among the states within 0.1 eV of the edge.", "A density-of-states mass is that of one band with both spins which would hold as many carriers.", "The moments are held in their order, which a real crystal may have lost at 300 K. Another order, even of nearly the same energy, can halve or double a heavy mass.", "Values are capped at 50 mₑ. A heavier mass is only rough, and the interpolation's noise can make it far too light.", "In reality an actinide's 5f bands are much changed by spin–orbit coupling and by correlation, which are left out, so the figures for any edge that is made of them are only a rough guide.", "Coordinates of k are in the reciprocal axes of the conventional cell.", "The remaining notes are on the crystal's structure and ground state.", "Nearly all the compounds of Am from which the hull is built are copies of like elements' compounds, so a missing competing phase is likelier than usual.", "A partly filled 5f shell has several states in r²SCAN, and a calculation can end in one that is up to 0.1 eV per atom above the lowest, with another gap and another ranking of the magnetic orders. In our tests against measurement, r²SCAN bound trivalent americium too weakly, by about 0.8 eV for each Am atom, and tetravalent by 0.4. So it can make americium divalent where it really isn't.", "The ground state's moments on americium are the spins alone, without the orbital moments that spin–orbit coupling brings. In trivalent americium, the usual kind, the orbital moment cancels the spin, so americium may really have no moment.", "r²SCAN puts the filled 5f levels of americium too high and the empty ones too low, so the real gap may be much wider than r²SCAN's, as it was by 1.5 to 2 eV in our tests of three dioxides.", "With spin–orbit coupling a gap in r²SCAN+rVV10 is usually too narrow, so it needn't be nearer the real one than the gap without.", "r²SCAN+rVV10 can choose the wrong magnetic order, or give one to a crystal that really has none."], "caution": "Some of these results are doubtful; see the notes after them.", "values": {"electron_mass_mₑ": 12, "electron_masses_by_direction_mₑ": {"at 9° from [101]": 5.8, "along b": 16, "at 8° from [10−1]": "over 50"}, "electron_density_of_states_mass_mₑ": 7.6, "effective_density_of_conduction_states_at_300_K_per_cm3": 5.3e+20, "conduction_bottom_at": "zone-boundary point k = (0, 0, 0.5)", "distance_to_the_next_conduction_band_of_its_spin_eV": 3.24, "distance_to_the_conduction_bottom_of_the_other_spin_eV": 2.64, "hole_mass_mₑ": 4.0, "hole_masses_by_direction_mₑ": {"at 7° from the normal to the bc plane": 2.2, "along b": 4.4, "at 7° from c": 14}, "hole_density_of_states_mass_mₑ": 2.7, "effective_density_of_valence_states_at_300_K_per_cm3": 1.1e+20, "valence_top_at": "Γ", "distance_to_the_next_valence_band_of_its_spin_eV": 0.01, "distance_to_the_valence_top_of_the_other_spin_eV": 0.98}, "structure": {"cell": {"a": 6.919, "b": 12.053, "c": 6.721, "beta": 110.51}, "sites": [["Li", "2a", 0, 0, 0], ["Li", "2a", 0, 0.3394, 0], ["Li", "2b", 0, 0.5037, 0.5], ["Am", "2a", 0, 0.6696, 0], ["Br", "4c", 0.2451, 0.4953, 0.2537], ["Br", "4c", 0.2386, 0.1607, 0.2475], ["Br", "4c", 0.2411, 0.3436, 0.7602]], "relaxed_in": "r²SCAN+rVV10", "starting_structure": "a guess, made by putting other elements into another crystal's structure, with its cell estimated from like compounds, by learned potentials and a fit to DFT's volumes"}, "ground_state": {"method": "r²SCAN+rVV10", "program": "dft", "energy_above_hull_meV_per_atom": 27, "magnetic_order": "ferromagnetic", "kind_of_order_is_decided_in_this_method": false}, "notes_on_the_results": {"notes": ["Electrons, whose edge lies at the zone-boundary point k = (0, 0, 0.5): 5.82 mₑ at 9° from [101], 16.1 along b and 72 at 8° from [10−1], with a harmonic mean of 12.1. Their density-of-states mass, that of one band with both spins which would hold as many carriers as all their valleys do, is 7.62 mₑ. At the edge's own wavevector, the next band of its spin lies 3.65 eV higher. Among the states within 0.1 eV of the edge, that vertical distance falls to about 3.24 eV. The other spin's edge lies about 2.64 eV higher.", "HSE06 puts the conduction bottom near k = (0.33, 1, 0), so the electrons' masses may differ from these.", "The gap of these bands, 0.49 eV, is well under HSE06's, 2.43, so their edges may be other states than the real ones, or have other shapes.", "The remaining notes are on the crystal's structure and ground state.", "The magnetic order is undecided, since the lowest states are too close to rank with confidence.", "The gap depends on the order: in r²SCAN+rVV10 and on the same k-points, another state, with opposed spins and no net moment, has a gap that is 0.08 eV wider."], "on_the_method": {"known_error": "We have no test on magnets or on bands as narrow as its electrons' and holes', whose masses depend strongly on the functional, and whose real carriers often hop as small polarons."}}, "run_times": {"this_property": ["r²SCAN+rVV10 single point with band energies, 5 runs (10 atoms, 180 k-points, spin-polarised): from 78 s (bands at 68 k-points) to 3.2 min (bands at 320 k-points) on 16 vCPUs (Intel Xeon), summing to 10 min.", "BoltzTraP2, band interpolation and Boltzmann transport (10 atoms, 3 bands, 353 irreducible k-points): 6 s on 4 vCPUs (AMD EPYC).", "Together these used 2.8 vCPU-hours."]}}